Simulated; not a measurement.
{"formula": "Mo(SO4)2", "space_group": "P-1", "property": "relaxed structure and formation energy", "method": {"name": "r²SCAN+U+rVV10 (U = 2.7 eV on Mo)", "program": "dft", "known_error": "On oxides and halides with a U in our tests, it missed measured formation enthalpies by 0.03 eV per atom and volumes by 2% on average. Its competing phases and elements may have used any of our builds. Put on one zero, their energies agreed within 0.13 meV per atom in nine of ten, but about one magnetic run in fifty ended in another state."}, "notes": ["A learned potential took the relaxation's first steps, and DFT finished it. No distortion of lower symmetry was looked for, except any that an order of spins or orbitals brings, so the crystal may be unstable against one.", "The hull is built from a list of measured and predicted phases of these elements, in the same method. Most of those were relaxed by a learned potential and then loosely by DFT, which in a few left the potential's cell as it was.", "The energies of the metals with a U, and of O₂, F₂ and Cl₂, each have a shift that is fitted to measured formation enthalpies.", "A label such as O1 counts that element's sites, in the structure's order.", "The formation energy is relative to Mo's fitted energy, orthorhombic S₈ and O₂'s fitted energy.", "Our list of phases has no other structure of this formula, so none was compared.", "r²SCAN+U+rVV10 can choose the wrong magnetic order, or give one to a crystal that really has none.", "With a U, an order of the d orbitals can distort a crystal far more than it really does."], "caution": "Some of these results are doubtful; see the notes after them.", "values": {"formation_energy_eV_per_atom": -1.492, "energy_above_hull_meV_per_atom": 31, "band_gap_eV": 1.52, "gap_is_direct": false, "least_direct_gap_eV": 1.6, "density_g_per_cm3": 3.37, "volume_Å3_per_atom": 12.91, "magnetic_order": "ferromagnetic", "kind_of_order_is_decided_in_this_method": false, "net_moment_μB_per_formula_unit": 2.0, "dimensions_of_bonding": 1, "is_polar": false, "nearest_neighbours_Å": {"S–O": 1.42, "Mo–O": 2.01}, "neighbours": {"Mo": "6 O (2 at 2.01, 2 at 2.03 and 2 at 2.12 Å) [MoO₆ octahedron, angles 68 to 112°]", "S": "4 O (1 at 1.42, 2 at 1.50 and 1 at 1.54 Å)", "O1": "1 S at 1.54 Å and 1 Mo at 2.03 Å (S–O–Mo 98°)", "O2": "1 S at 1.50 Å and 1 Mo at 2.12 Å (S–O–Mo 95°)", "O3": "1 S at 1.42 Å", "O4": "1 S at 1.50 Å and 1 Mo at 2.01 Å (S–O–Mo 147°)"}, "lowest_mixture_of_other_formulas": [{"formula": "MoO(SO4)", "space_group": "P-1", "share_of_atoms": 0.636, "formation_energy_eV_per_atom": -1.706, "structure_is_from": "Alexandria"}, {"formula": "SO3", "space_group": "P2_1/c", "share_of_atoms": 0.364, "formation_energy_eV_per_atom": -1.204, "structure_is_from": "the Materials Project"}], "energy_above_that_mixture_meV_per_atom": 31}, "structure": {"cell": {"a": 4.739, "b": 5.677, "c": 5.852, "alpha": 66.71, "beta": 80.95, "gamma": 81.1}, "sites": [["Mo", "1a", 0, 0, 0], ["S", "2i", 0.3355, 0.1943, 0.2029], ["O", "2i", 0.2197, 0.3006, 0.9454], ["O", "2i", 0.2211, 0.9353, 0.3111], ["O", "2i", 0.2527, 0.3565, 0.339], ["O", "2i", 0.3432, 0.8486, 0.8365]], "relaxed_in": "r²SCAN+U+rVV10 (U = 2.7 eV on Mo)", "before_relaxation": {"source": "a calculated one from the Alexandria database", "space_group": "C2/m", "cell": {"a": 10.161, "b": 7.288, "c": 4.762, "beta": 100}, "sites": [["Mo", "2a", 0, 0, 0], ["S", "4i", 0.191, 0, 0.6591], ["O", "4i", 0.1549, 0, 0.3348], ["O", "4i", 0.3324, 0, 0.7414], ["O", "8j", 0.1185, 0.1615, 0.7723]]}}, "notes_on_the_results": {"notes": ["The crystal's relaxation began in space group C2/m with 11 atoms in the primitive cell, and didn't keep that symmetry.", "Through its 6 O, Mo shares edges with 2 S, and corners with 2 S. Through its 4 O, S shares an edge with 1 Mo, and a corner with 1 Mo.", "The strongest bonds, judged by their lengths, form chains, and the shortest contact between those is O–O at 2.97 Å.", "The magnetic order is undecided, since the lowest states are too close to rank with confidence.", "The gap depends on the order: in r²SCAN+U+rVV10 and on the same k-points, another state, with opposed spins and no net moment, has a gap that is 0.06 eV wider.", "Occupations of the d shells' natural orbitals, out of 1 for each spin, with U = 2.7 eV on Mo: Mo, majority 0.97 × 2, 0.37, 0.33, 0.30 and minority 0.32, 0.29, 0.20, 0.13, 0.07.", "The electrons with a U may settle in several states, and this is the lowest that a search found in this cell. The orbitals with a U have less symmetry than the starting structure, and the atoms were free to follow.", "The band gap is indirect, from a point near k = (−0.24, 0.27, 0.46) to Γ. Both edges of the gap belong to the majority spin. The least direct gap within one spin lies at a point near k = (−0.2, 0.01, 0.46). Here k is in the reciprocal axes of the conventional cell.", "The gap in r²SCAN+U+rVV10 may be too narrow, but a U on Mo or W can also open a gap in a crystal that is really a metal."]}, "run_times": {"relaxation_and_ground_state": ["The learned potential PET-MAD, first guess at the structure, which DFT may not use (11 atoms): 12 s on 4 vCPUs (AMD EPYC).", "r²SCAN+U+rVV10 single point, 3 runs (11 atoms, 60 k-points, spin-polarised): 21 to 22 s each on 4 vCPUs (AMD EPYC), summing to 65 s.", "r²SCAN+U+rVV10 search for the lowest filling of the orbitals, 3 runs (11 atoms, spin-polarised, light settings): from 11 s (3×3×3 k-mesh) to 71 s (18 k-points) on 4 vCPUs (AMD EPYC), summing to 2.1 min.", "r²SCAN+U+rVV10 single point, 9 runs (11 atoms): from 8 s (64 k-points, light settings) to 20 s (60 k-points, spin-polarised) on 4 vCPUs (AMD EPYC), summing to 2.1 min.", "r²SCAN+U+rVV10 single point, 15 runs (spin-polarised, light settings): from 8 s (22 atoms, 32 k-points) to 22 s (44 atoms, 24 k-points) on 16 vCPUs (AMD EPYC), summing to 3.0 min.", "r²SCAN+U+rVV10 relaxation, 10 runs: from 10 s (11 atoms, 64 k-points, spin-polarised, 2 steps) to 33 s (22 atoms, 144 k-points, spin-polarised, 2 steps) on 16 vCPUs (AMD EPYC), summing to 3.0 min.", "r²SCAN+U+rVV10 single point with band energies, 3 runs (11 atoms, 288 k-points, spin-polarised): from 15 s (bands at 247 k-points) to 16 s (bands at 90 k-points) on 16 vCPUs (AMD EPYC), summing to 46 s.", "Together these used 2.2 vCPU-hours."]}}